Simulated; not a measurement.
{"formula": "Ag3GeCl2F6", "space_group": "C2/m", "property": "Bader charges", "method": {"name": "r²SCAN, with Bader's analysis of the density", "program": "our DFT code", "known_error": "In our tests on over 100 crystals, our DFT code's and VASP's mean charges of an element differed by 0.01 e in the median, and by about 0.3 e at most, in perchlorates, where our DFT code's match a calculation with all the electrons."}, "notes": ["Sites are numbered by element in the order of the structure's list, and are given only where an element's atoms differ by 0.05 e or more.", "A Bader charge is not an oxidation state: in a salt it's usually smaller, and in an alloy it also counts how the atoms share the space.", "Our own script averages the atoms' charges, and gives any maximum of the density on a bond between two like atoms of a non-metal or metalloid to those atoms.", "Electrons between the atoms, as in an electride, count as an atom's unless the density has a maximum there.", "The remaining notes are on the crystal's structure and ground state.", "Without a U, r²SCAN can turn an insulating oxide or halide with moments into a metal.", "r²SCAN can give a metal moments that are too large, or that the real one lacks, and can choose the wrong order."], "caution": "The crystal's structure or ground state is in some doubt; see the notes after the results.", "structure": {"cell": {"a": 12.651, "b": 6.36, "c": 4.749, "beta": 88.77}, "sites": [["Ag", "2a", 0, 0, 0], ["Ag", "4f", 0.25, 0.25, 0.5], ["Ge", "2d", 0, 0.5, 0.5], ["Cl", "4i", 0.1857, 0, 0.1419], ["F", "4i", 0.3837, 0, 0.7226], ["F", "8j", 0.061, 0.2958, 0.7091]], "relaxed_in": "r²SCAN", "starting_structure": "a calculated one from the Alexandria database"}, "values": {"mean_charges_e": {"Ag": 0.85, "Ge": 2.79, "Cl": -0.45, "F": -0.74}, "charges_of_unlike_sites_e": {"Ag1": 0.96, "Ag2": 0.8}, "mean_basin_volumes_Å3": {"Ag": 18.2, "Ge": 5.5, "Cl": 24.8, "F": 13.6}}, "ground_state": {"method": "r²SCAN", "program": "our DFT code", "energy_above_hull_meV_per_atom": 0, "magnetic_order": "ferromagnetic", "kind_of_order_is_decided_in_this_method": false}, "notes_on_the_results": {"notes": ["The remaining notes are on the crystal's structure and ground state.", "The magnetic order is undecided, since the lowest states are too close to rank with confidence.", "The ground state's Fermi level lies about 0.5 eV below a gap of about 2.4 eV, with 1 hole between them for every 12 atoms."]}, "run_times": {"this_property": ["Our DFT code, r²SCAN single point with Bader charges (12 atoms, 512 k-points, spin-polarised): 2.2 min on 16 vCPUs (Intel Xeon)."]}}